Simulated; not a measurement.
{"formula": "CrCo", "space_group": "Pm-3m", "property": "Bader charges", "method": {"name": "r²SCAN, with Bader's analysis of the density", "program": "our DFT code", "known_error": "In our tests on over 100 crystals, our DFT code's and VASP's mean charges of an element differed by 0.01 e in the median, and by about 0.3 e at most, in perchlorates, where our DFT code's match a calculation with all the electrons."}, "notes": ["A Bader charge is not an oxidation state: in a salt it's usually smaller, and in an alloy it also counts how the atoms share the space.", "Our own script averages the atoms' charges, and gives any maximum of the density on a bond between two like atoms of a non-metal or metalloid to those atoms.", "Electrons between the atoms, as in an electride, count as an atom's unless the density has a maximum there.", "The remaining notes are on the crystal's structure and ground state.", "r²SCAN puts the magnetic metals Cr, Fe and Co too low in energy beside many of their compounds, so one that has been made can seem unstable, most of all where that element is among its competing phases.", "r²SCAN can give a metal moments that are too large, or that the real one lacks, and can choose the wrong order."], "caution": "The crystal's structure or ground state is in some doubt; see the notes after the results.", "values": {"mean_charges_e": {"Cr": 0.63, "Co": -0.63}, "mean_basin_volumes_Å3": {"Cr": 10.2, "Co": 12.6}}, "structure": {"cell": {"a": 2.835}, "sites": [["Cr", "1a", 0, 0, 0], ["Co", "1b", 0.5, 0.5, 0.5]], "relaxed_in": "r²SCAN", "starting_structure": "a calculated one from the Open Quantum Materials Database"}, "ground_state": {"method": "r²SCAN", "program": "our DFT code", "energy_above_hull_meV_per_atom": 179, "magnetic_order": "ferromagnetic"}, "notes_on_the_results": {"notes": ["The remaining notes are on the crystal's structure and ground state.", "The crystal's relaxation moved far from the starting structure.", "The crystal's relaxation began in space group P4/mmm with 2 atoms in the primitive cell, and ended within 0.03 Å of the higher symmetry of space group Pm-3m."]}, "run_times": {"this_property": ["Our DFT code, r²SCAN single point with Bader charges (2 atoms, 9,216 k-points, spin-polarised): 50 s on 4 vCPUs (Intel Xeon)."]}}